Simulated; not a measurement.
{"material": "A free film of polar orthorhombic (Pca2₁) HfO2 with (001) faces, 3 layers of cations thick, at its crystal's own lattice, with 1 × (OH⁻ added on the polarisation's positive face and H⁺ added on its negative one) in the cell", "series": ["A free film of polar orthorhombic (Pca2₁) HfO2 with (001) faces, at its crystal's own lattice, with 1 × (OH⁻ added on the polarisation's positive face and H⁺ added on its negative one) in the cell. What changes is the thickness.", "A free film of polar orthorhombic (Pca2₁) HfO2 with (001) faces, 3 layers of cations thick, at its crystal's own lattice. What changes is what cancels the polarisation's bound charge.", "A free film of a compound in the phase polar orthorhombic (Pca2₁) with (001) faces, 3 layers of cations thick, at its crystal's own lattice, with 1 × (OH⁻ added on the polarisation's positive face and H⁺ added on its negative one) in the cell. What changes is the compound."], "method": "Plane-wave PAW DFT in VASP 6.6.1, with static nuclei and a 600 eV cutoff, on a neutral periodic film of Hf6O13H2 with 14 Å of vacuum and a dipole correction. It was cut from the crystal's r²SCAN+rVV10 structure (indexed on a cell of 5.225, 5.015 and 5.038 Å at 90.0°, 90.0° and 90.0°), with a face of 5.015 × 5.225 Å at 90.0°. Energies are on a 2×2 k-mesh that is shifted off Γ. Levels are on a 2×2 one with Γ, which can miss a band's edge, and so are HSE06's energies, as differences from r²SCAN+rVV10's. One-shot HSE06 is HSE06's energy and levels on r²SCAN+rVV10's orbitals, without self-consistency. There is no vibrational energy, substrate or electrode. The learned potential PET-MAD, with an electrostatic term of ours, relaxed 792 arrangements of a face on 1 cut of the crystal, with the inside held, and then 47 whole films. It also relaxed 1 start made from the forms that like films take at another thickness or strain, in a smaller cell or in a like compound. With steps from PET-MAD, r²SCAN+rVV10 relaxed 4 structures, and this is the lowest that keeps the phase. The others ended +0.02, +0.03 and +0.07 eV from it. No larger cell was searched, and no other phase unless this film or a like one fell into it. Every atom was free, with no symmetry. The other functionals' values are single points on that structure and on its crystal's. By our own marks, a film keeps its phase if at most a twentieth of its middle layers' bonds break, as few are new, and as vectors they lie within 0.35 Å of the crystal's on average. A bond that moves by over 1.2 Å counts as broken.", "known_errors": ["We have no measured energy for this sort of ending.", "The crystals' ionisation energies in HSE06, one-shot or self-consistent, against 9 from photoemission on oxides and GaN: 7% off on average (our mark is 10%), and 3 are too large in size; the changes between them are 71% off (mark 50%), and 24 of 27 go the right way. This missed our marks.", "A search with twice the effort, from another seed, found a lower form, by over 0.02 J/m², in 3 of 34 films with an ending or moved ions that keep their phase. The largest gain was 0.09 J/m², or 8% of their mean surface energy.", "The records give the forms so found, but a film with no such start may have missed as much.", "With hydrogen on the faces, the levels depend on which of several nearly tied arrangements is lowest. In 33 of our first 94 watered films with several forms, those within 0.1 eV of each other differed by over 0.5 eV in the vacuum's step, and by up to 1.9 eV, or 30% of an ionisation energy.", "In PBEsol, Quantum ESPRESSO's energies for each area differ from VASP's by 1.1% on average, in 82 of our bare films.", "On average over the 348 of our bare HfO2 films that had both, one-shot HSE06 differs from self-consistent HSE06 by 0.3% in the energy for each area, +0.05 eV (+0.6%) in the ionisation energy and +0.13 eV (+2.5%) in the gap.", "Another code, our DFT code, with its own PAW files, puts the polar, antipolar and tetragonal crystals' r²SCAN+rVV10 energies over the monoclinic's within 2.1 meV per cation of VASP's, and within 3.5%."], "doubts": ["Some of these results are doubtful; see the notes after them."], "thickness_at_the_crystal's_density_nm": 0.76, "r²SCAN+rVV10_phase": "Of the 28 bonds that its middle has as cut, it has broken 0, and it has made 0 new. As vectors they lie 0.20 Å from the crystal's. The coordination there is 6.6. So it keeps its phase.", "energies": {"about": "The film's energy over that of its crystal and the gases, for the area of its two faces, so it's their mean. The cell takes up 1 H2O, as free molecules at 0 K.", "surface_energy_J_per_m2": {"r²SCAN+rVV10": 1.549, "r²SCAN": 1.352, "PBEsol": 1.255, "LDA": 1.356, "one-shot HSE06": 1.266, "HSE06": 1.261, "spread_as_percent_of_the_main_value": 19}, "the_compound's_usual_phase": "monoclinic (P2₁/c)", "the_film's_energy_over_that_phase's_crystal_and_the_gases_meV_per_cation": {"r²SCAN+rVV10": 888.9, "r²SCAN": 798.9, "PBEsol": 744.2, "LDA": 787.6, "one-shot HSE06": 761.7, "HSE06": 759.7}, "its_own_crystal's_part_of_that_meV_per_cation": {"r²SCAN+rVV10": 44.8, "r²SCAN": 61.7, "PBEsol": 60.0, "LDA": 48.6, "one-shot HSE06": 71.9, "HSE06": 72.4}, "energy_of_the_change_from_the_bare_film_eV": {"for": "each pair of charges", "r²SCAN+rVV10": -3.745, "r²SCAN": -3.549, "PBEsol": -3.436, "LDA": -3.909, "one-shot HSE06": -3.305, "HSE06": -3.299, "methods_agree_on_the_sign": "yes"}}, "r²SCAN+rVV10_stress": {"about": "The film's stress beyond its crystal's, as the mean of its two faces. It's positive where a face would shrink, and x is along the cell's first axis.", "surface_stress_N_per_m": {"xx": 1.74, "yy": -0.68, "xy": 1.76}}, "r²SCAN+rVV10_polarisation": {"the_crystal's_bound_charge_by_formal_charges": "0.91 e on each face of the cell (56 μC/cm²), positive on the bottom", "opposite_charge_of_the_moved_ions_e": 1, "cations'_mean_shift_against_the_anions_along_x_y_and_the_normal_A": {"in_the_crystal": [0.0, 0.0, -0.287], "in_the_film's_middle": [0.022, -0.003, -0.328]}, "about_that_shift": "The film's is the crystal's, plus the mean change in each middle cation's offset from the centre of the 8 anions that are its nearest in the unstrained crystal. ", "that_shift_in_the_middle_along_the_crystal's_as_percent_of_it": 114}, "levels_eV": {"the_top's_vacuum_over_the_bottom's": {"r²SCAN+rVV10": 0.25, "r²SCAN": 0.25, "PBEsol": 0.19, "LDA": 0.17, "HSE06": 0.26}, "about_the_edges": "Against the vacuum beside each face. The film's own edges are its last filled and first empty levels, wherever in the film they lie. The crystal's edges are those of the bulk, placed by the mean potential at the middle layers' cations, so they leave out surface states and confinement.", "the_film's_own_edges": {"r²SCAN+rVV10": {"top": {"ionisation_energy": 6.39, "electron_affinity": 2.66}, "bottom": {"ionisation_energy": 6.15, "electron_affinity": 2.42}, "gap": 3.73}, "one-shot HSE06": {"top": {"ionisation_energy": 7.19, "electron_affinity": 2.27}, "bottom": {"ionisation_energy": 6.95, "electron_affinity": 2.03}, "gap": 4.92}, "HSE06": {"top": {"ionisation_energy": 7.14, "electron_affinity": 2.34}, "bottom": {"ionisation_energy": 6.89, "electron_affinity": 2.08}, "gap": 4.81}}, "the_crystal's_edges": {"r²SCAN+rVV10": {"top": {"ionisation_energy": 7.23, "electron_affinity": 2.23}, "bottom": {"ionisation_energy": 6.99, "electron_affinity": 1.99}, "gap": 5.01}, "one-shot HSE06": {"top": {"ionisation_energy": 7.99, "electron_affinity": 1.71}, "bottom": {"ionisation_energy": 7.75, "electron_affinity": 1.47}, "gap": 6.27}, "HSE06": {"top": {"ionisation_energy": 7.97, "electron_affinity": 1.79}, "bottom": {"ionisation_energy": 7.71, "electron_affinity": 1.53}, "gap": 6.18}}, "change_in_the_crystal's_ionisation_energy_from_the_bare_film_as_the_faces'_mean": {"r²SCAN+rVV10": -0.56, "one-shot HSE06": -0.55, "HSE06": -0.58, "methods_agree_on_the_sign": "yes"}}, "r²SCAN+rVV10_structure": {"about": "Coordinations are Hoppe's effective ones, with their weighted bond lengths. An anion's charge is Bader's, with its hydrogens'. A face's anions are those down to 1.2 Å under its outer layer of cations.", "space_group_within_0.05_A": "P1", "its_cut_leaves_two_like_faces": false, "the_crystal": {"coordination": 6.8, "bond_A": 2.131, "bader_charge_e": 2.66, "anions": ["4 O on 3 cations at 2.10 Å, -1.32 e", "4 O on 4 cations at 2.17 Å, -1.34 e"]}, "layers_of_cations_from_the_top": {"coordination": [5.8, 6.6, 5.6], "bond_A": [2.096, 2.13, 2.077], "bader_charge_e": [2.62, 2.66, 2.62]}, "spacings_between_them_A": [2.466, 2.433], "their_changes_from_the_crystal's_percent": [-2.1, -3.4], "each_face's_anions_and_any_foreign_ones_inside": {"top": ["1 O on 2 cations at 2.00 Å, -1.25 e", "2 O on 3 cations at 2.15 Å, -1.34 e", "1 O on 4 cations at 2.14 Å, -1.32 e", "1 OH on 2 cations at 2.17 Å, -0.67 e"], "bottom": ["2 O on 2 cations at 2.00 Å, -1.29 e", "1 O on 4 cations at 2.22 Å, -1.35 e", "1 OH on 2 cations at 2.22 Å, -0.70 e"]}, "cell_A": [[5.015, 0.0, 0.0], [0.0, 5.225, 0.0], [0.0, 0.0, 22.2]], "fractional_positions": {"H": "0.5691 0.1044 0.6851; 0.2802 0.3972 0.3149", "O": "0.4842 0.2202 0.6572; 0.5299 0.7308 0.6492; 0.0750 0.6293 0.5745; 0.9325 0.1293 0.5733; 0.4586 0.2627 0.5434; 0.5458 0.7591 0.5354; 0.0888 0.8809 0.4641; 0.8971 0.4007 0.4637; 0.4348 0.2433 0.4331; 0.5273 0.7397 0.4192; 0.8747 0.1026 0.3701; 0.0625 0.6349 0.3465; 0.4237 0.2693 0.3192", "Hf": "0.7122 0.4801 0.5980; 0.2993 0.9592 0.5962; 0.2604 0.5314 0.4872; 0.7383 0.0445 0.4848; 0.2361 0.9718 0.3771; 0.7353 0.4506 0.3758"}}, "notes_on_the_results": {"doubts": ["The bare film that its change counts from is only metastable, 0.84 J/m² over one that has left the phase, in r²SCAN+rVV10."]}, "run_times": ["a crystal's r²SCAN+rVV10 relaxation in VASP, with steps from PET-MAD, 6 runs (12 atoms): 264 to 519 s each on 8 vCPUs (AMD EPYC).", "a search of the faces with the learned potential PET-MAD, 5 runs (18 to 21 atoms): 142 to 553 s each on 16 vCPUs (AMD EPYC, Intel Xeon).", "a film's r²SCAN+rVV10 relaxation in VASP, with steps from PET-MAD, 3 runs (21 atoms): 223 to 304 s each on 16 vCPUs (AMD EPYC, Intel Xeon).", "a film's r²SCAN+rVV10 relaxation in VASP, with steps from PET-MAD, 4 runs (18 to 21 atoms): 273 to 335 s each on 8 vCPUs (AMD EPYC, Intel Xeon).", "relaxations with the learned potential PET-MAD, 3 runs (18 to 21 atoms): 19 to 35 s each on 8 vCPUs (AMD EPYC).", "a film's single points in VASP, in r²SCAN+rVV10, r²SCAN, PBEsol and the LDA, with Bader's charges by critic2 (21 atoms): 187 s on 16 vCPUs (AMD EPYC).", "a film's one-shot HSE06 single point in VASP, after one in r²SCAN+rVV10, 2 runs (18 to 21 atoms): 122 to 124 s each on 16 vCPUs (AMD EPYC, Intel Xeon).", "a film's HSE06 single point in VASP, after one in r²SCAN+rVV10, 2 runs (18 to 21 atoms): 485 to 640 s each on 16 vCPUs (AMD EPYC).", "a crystal's single points in VASP, in r²SCAN+rVV10, r²SCAN, PBEsol and the LDA, with Bader's charges by critic2, 2 runs (12 atoms): 144 to 257 s each on 8 vCPUs (AMD EPYC).", "a crystal's one-shot HSE06 single point in VASP, after one in r²SCAN+rVV10, 3 runs (12 atoms): 109 to 135 s each on 8 vCPUs (AMD EPYC).", "a crystal's HSE06 single point in VASP, after one in r²SCAN+rVV10 (12 atoms): 427 s on 16 vCPUs (AMD EPYC).", "a crystal's HSE06 single point in VASP, after one in r²SCAN+rVV10, 2 runs (12 atoms): 583 to 599 s each on 32 vCPUs (AMD EPYC).", "a crystal's r²SCAN+rVV10 relaxation in VASP, with steps from PET-MAD, 3 runs (12 to 24 atoms): 415 to 482 s each on 16 vCPUs (AMD EPYC).", "a crystal's single points in VASP, in r²SCAN+rVV10, r²SCAN, PBEsol and the LDA, with Bader's charges by critic2 (12 atoms): 176 s on 16 vCPUs (AMD EPYC).", "a film's single points in VASP, in r²SCAN+rVV10, r²SCAN, PBEsol and the LDA, with Bader's charges by critic2 (18 atoms): 410 s on 8 vCPUs (AMD EPYC).", "a molecule's r²SCAN+rVV10 relaxation in VASP, and its single points in the other functionals (3 atoms): 457 s on 16 vCPUs (AMD EPYC)."]}